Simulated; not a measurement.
{"formula": "Zr6Ir5Pd", "space_group": "P2/m", "property": "relaxed structure and formation energy", "method": {"name": "r²SCAN", "program": "dft", "known_error": "On alloys and other crystals with few anions or none in our tests, it missed measured formation enthalpies by 0.05 eV per atom and volumes by 1.5% on average. Its competing phases and elements may have used any of our builds. Put on one zero, their energies agreed within 0.13 meV per atom in nine of ten, but about one magnetic run in fifty ended in another state."}, "notes": ["The values with spin–orbit coupling rest on a further run, with no atom moved. All the others leave it out.", "The hull is built from a list of measured and predicted phases of these elements, in the same method. Most of those were relaxed by a learned potential and then loosely by DFT, which in a few left the potential's cell as it was.", "In our tests the cohesive energies of 22 transition metals missed by 0.4 eV per atom on average, and a compound carries its elements' errors in proportion.", "The states at the Fermi level are averaged over about 0.1 eV.", "A label such as Zr1 counts that element's sites, in the structure's order.", "The formation energy is relative to ω-Zr (lower in r²SCAN than its usual form), fcc Ir and fcc Pd (ferromagnetic in r²SCAN, unlike the real metal; the moments lower that metal by about 10 meV per Pd atom).", "Our list of phases has no other structure of this formula, so none was compared."], "structure": {"cell": {"a": 4.591, "b": 6.817, "c": 7.066, "beta": 103.61}, "sites": [["Zr", "2i", 0, 0.2471, 0], ["Zr", "4o", 0.328, 0.2492, 0.6654], ["Ir", "1d", 0.5, 0, 0], ["Ir", "2m", 0.1756, 0, 0.3398], ["Ir", "2n", 0.1701, 0.5, 0.3288], ["Pd", "1e", 0.5, 0.5, 0]], "relaxed_in": "r²SCAN", "before_relaxation": {"source": "a calculated one from the Alexandria database", "space_group": "P2/m", "cell": {"a": 4.661, "b": 6.751, "c": 7.125, "beta": 103.01}, "sites": [["Zr", "2i", 0, 0.2472, 0], ["Zr", "4o", 0.327, 0.2491, 0.6656], ["Ir", "1d", 0.5, 0, 0], ["Ir", "2m", 0.176, 0, 0.3386], ["Ir", "2n", 0.1735, 0.5, 0.3303], ["Pd", "1e", 0.5, 0.5, 0]]}}, "values": {"formation_energy_eV_per_atom": -0.837, "energy_above_hull_meV_per_atom": 99, "cohesive_energy_eV_per_atom": 6.99, "band_gap_eV": 0.0, "states_at_fermi_level_per_eV_per_atom": 0.66, "unenhanced_sommerfeld_coefficient_mJ_per_K2_per_mol_of_atoms": 1.55, "density_g_per_cm3": 12.48, "volume_Å3_per_atom": 17.91, "magnetic_order": "none", "formation_energy_with_spin_orbit_eV_per_atom": -0.828, "band_gap_with_spin_orbit_eV": 0.0, "states_at_fermi_level_with_spin_orbit_per_eV_per_atom": 0.67, "dimensions_of_bonding": 3, "is_polar": false, "nearest_neighbours_Å": {"Zr–Ir": 2.81, "Zr–Pd": 2.87}, "neighbours": {"Zr1": "6 Ir (4 at 2.85 and 2 at 2.89 Å), 2 Pd at 2.87 Å and 6 Zr at 3.09 to 3.45 Å", "Zr2": "7 Ir at 2.81 to 2.88 Å, 1 Pd at 2.87 Å and 6 Zr at 3.09 to 3.42 Å", "Ir1": "8 Zr (4 at 2.85 and 4 at 2.87 Å) and 2 Ir at 3.11 Å", "Ir2": "8 Zr at 2.81 to 2.89 Å and 3 Ir (1 at 3.07, 1 at 3.11 and 1 at 3.29 Å)", "Ir3": "8 Zr (2 at 2.85, 4 at 2.86 and 2 at 2.88 Å), 1 Pd at 3.06 Å and 1 Ir at 3.17 Å", "Pd": "8 Zr at 2.87 Å and 2 Ir at 3.06 Å"}, "lowest_mixture_of_other_formulas": [{"formula": "ZrIr", "space_group": "Cmcm", "share_of_atoms": 0.667, "formation_energy_eV_per_atom": -0.972, "structure_is_from": "the Materials Project"}, {"formula": "Zr2IrPd", "space_group": "P2_1/m", "share_of_atoms": 0.333, "formation_energy_eV_per_atom": -0.863, "structure_is_by_analogy": true}], "energy_above_that_mixture_meV_per_atom": 99}, "notes_on_the_results": {"notes": ["DFT reaches this structure both by itself and after a learned potential has taken the relaxation's first steps. No distortion of lower symmetry was looked for, except any that an order of spins or orbitals brings, so the crystal may be unstable against one.", "No lower state came from starting with parallel or opposed spins."]}, "run_times": {"relaxation_and_ground_state": ["The learned potential PET-MAD, first guess at the structure, which DFT may not use (12 atoms): 11 s on 4 vCPUs (AMD EPYC).", "r²SCAN single point, 4 runs (12 atoms): from 24 s (144 k-points, light settings) to 32 s (40 k-points, spin-polarised) on 4 vCPUs (Intel Xeon), summing to 1.8 min.", "r²SCAN single point, 10 runs: from 16 s (12 atoms, 144 k-points, spin-polarised, light settings) to 46 s (24 atoms, 72 k-points, spin-polarised, light settings) on 16 vCPUs (Intel Xeon), summing to 4.8 min.", "r²SCAN relaxation, 3 runs (12 atoms): from 19 s (72 k-points, 6 steps) to 39 s (440 k-points, 5 steps) on 16 vCPUs (Intel Xeon), summing to 86 s.", "r²SCAN single point with band energies (12 atoms, 216 k-points, bands at 320 k-points): 28 s on 16 vCPUs (Intel Xeon).", "r²SCAN single point with density of states (12 atoms, 96 k-points, 768-point k-mesh for the density of states): 26 s on 16 vCPUs (Intel Xeon).", "r²SCAN+SOC single point with density of states (12 atoms, 96 k-points, 768-point k-mesh for the density of states): 89 s on 16 vCPUs (Intel Xeon).", "Together these used 2.4 vCPU-hours."]}}